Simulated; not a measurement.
{"formula": "CdGaSbS", "space_group": "R3m", "property": "barrier to an atom's migration", "of": {"atom": "S", "mechanism": "interstitial", "path": "the easiest"}, "method": {"name": "r²SCAN+rVV10 in a supercell, on paths from nudged elastic bands in the learned potential PET-MAD", "program": "The DFT code, with UPET 0.3.1 and ASE 3.30 for the paths", "known_error": "For insulators' own interstitials we have compared only four barriers with measurements, and plain r²SCAN was 0.2 to 0.4 eV too low for F in three fluorites, and 0.06 for Ag in AgBr."}, "notes": ["The barrier is the least energy, above the lowest form of one isolated interstitial, at which the hops that were found join into an endless path. The energy to make the interstitial, its binding to other defects, and zero-point motion are left out.", "The supercell has 64 atoms and repeats every 12.0 Å, with the crystal's lattice held. The supercell is neutral, but its interstitial may pass charge to the crystal's bands, and a real one may be charged.", "The potential's own figures, the hops' lengths, the neighbours at the saddle and the size corrections come from structures that the learned potential PET-MAD relaxed and DFT didn't. The potential was trained on r²SCAN.", "Each energy has its own size correction, for the strain between the defect and its periodic copies, which the potential finds in a cell of 256 atoms.", "For such a defect a potential can be much farther from DFT than for a simple ion in a salt.", "The search follows a limited number of forms and hops, and can miss a lower path.", "Fixed settings of the search for hops, unless a run says otherwise: BFGS relaxes the defect's forms to 0.015 eV/Å or for 150 steps, whichever comes first. Each hop is first relaxed halfway along, in up to 5 of the roomiest ways past the atoms in between. Only hops that may bear on a barrier, and a few more, get a band, by one of those ways. Another way gets one only if its middle lies below that band's top, so a lower way can be missed. A band starts with 5 to 9 images between its ends, and has springs of 1 eV/Å² and the improved tangent. FIRE moves it to 0.3 eV/Å or for 25 steps, and then, with its top image climbing and looser limits for the others, to 0.04 eV/Å or for 80 steps. A band that passes a resting place is split there. A top image that hasn't settled is then moved on its own, by BFGS. A hop is given up if its ends relax to other places, if over 0.12 eV/Å is left on its top image, or if an atom jumps over 2.2 Å between images. In a larger cell BFGS relaxes each form and saddle to 0.01 eV/Å or for 110 steps, with a saddle kept from moving along its unstable mode, or along its band if none is found. It counts as lost there if its fastest atom's distance to one of its 4 nearest neighbours changes by over 0.3 Å. Any band still running 120 minutes into the search is stopped, and so is any relaxation at 180 minutes.", "Fixed settings of the denser bands in PET-MAD: up to 12 hops that still have no saddle, and may decide the easiest path or the barrier that was asked for, get such bands from two starts, and keep the lower. Those have 7 to 35 images between their ends, whatever number the run has set, and springs of 5 eV/Å². FIRE moves them whole for up to 250 steps, and only then do their top images climb, by BFGS. They are given up 220 minutes into the search, and in this potential the search's other two limits on time are 180 minutes longer than usual.", "Fixed settings of DFT's correction of a hop: it takes up to 10 quasi-Newton steps, which start from the potential's force constants and move no atom over 0.2 Å. They end once the next is predicted to change the energy by under 0.02 eV, or 0.06 after the last that is allowed, and that change is added. A saddle whose first forces reach 0.15 eV/Å (rms) is also tested by a step off it, if any step is left.", "The values leave out spin–orbit coupling.", "The remaining notes are on the crystal's structure and ground state.", "Without spin–orbit coupling, a narrow gap in r²SCAN+rVV10 of a compound of Sb, Te, Hg or Tl can be too wide as well as too narrow.", "With spin–orbit coupling a gap in r²SCAN+rVV10 is usually too narrow, so it needn't be nearer the real one than the gap without."], "structure": {"cell": {"a": 4.239, "c": 20.65}, "sites": [["Cd", "3a", 0, 0, 0], ["Ga", "3a", 0, 0, 0.489], ["Sb", "3a", 0, 0, 0.8655], ["S", "3a", 0, 0, 0.3762]], "relaxed_in": "r²SCAN+rVV10", "starting_structure": "a calculated one, made by putting other elements into a structure from the Materials Project or the Crystallography Open Database and relaxing it with the learned potential PET-OMat"}, "values": {"barrier_eV": 0.47, "path_crosses_the_crystal": "in the ab plane", "hops_calculated_in_DFT": [{"between": "form B and form D", "atoms_move_by_Å": [2.87, 0.89], "saddle_above_the_lowest_form_eV": 0.36}, {"between": "form D and form D", "length_Å": 2.04, "direction": "along a", "saddle_above_the_lowest_form_eV": 0.36}, {"between": "form B and form D", "atoms_move_by_Å": [2.08, 0.89], "saddle_above_the_lowest_form_eV": 0.36}, {"between": "form A and form D", "atoms_move_by_Å": [2.11, 0.89], "saddle_above_the_lowest_form_eV": 0.43}, {"between": "form D and form D", "length_Å": 1.12, "direction": "along a", "saddle_above_the_lowest_form_eV": 0.47}, {"between": "form B and form D", "atoms_move_in_step": false, "atoms_move_by_Å": [2.14, 0.89], "saddle_above_the_lowest_form_eV": 0.47}, {"between": "form A and form D", "atoms_move_in_step": false, "atoms_move_by_Å": [2.18, 0.89], "saddle_above_the_lowest_form_eV": 0.47}, {"between": "form B and form D", "atoms_move_in_step": false, "atoms_move_by_Å": [2.97, 0.89], "saddle_above_the_lowest_form_eV": 0.47}], "energy_above_the_lowest_form_eV": {"form B": 0.0, "form A": 0.0, "form D": 0.36}, "neighbours_of_the_atom_that_moves_farthest": {"at_the_limiting_saddle": "1 Ga at 2.29 Å, 1 Cd at 2.54 Å and 1 S at 2.04 Å", "nearest_other_atom_there": "Cd at 3.55 Å", "nearest_Ga_there_had_they_not_moved": "2.04 Å"}, "size_correction_in_the_barrier_eV": -0.01, "by_the_learned_potential_alone": {"barrier_eV": 0.55, "energies_along_the_limiting_hop_without_size_correction_eV": [0.47, 0.49, 0.53, 0.56, 0.54, 0.5, 0.48], "limiting_hop_bows_by_Å": 0.0}}, "ground_state": {"method": "r²SCAN+rVV10", "program": "dft", "energy_above_hull_meV_per_atom": 14, "magnetic_order": "none"}, "notes_on_the_results": {"notes": ["As the potential relaxes it, without DFT, the interstitial can rest in several forms. Form A is at (0.02, 0.43, 0.60), with 1 Sb at 2.36 Å and 1 Cd at 2.41 Å. Form B, which is as low, is at (0.12, 0.33, 0.60), with 1 Sb at 2.36 Å and 1 Cd at 2.41 Å. Form C, which is 0.22 eV higher, is at (0.01, 0.27, 0.57), with 1 Ga at 2.26 Å and 1 Sb at 2.41 Å. Form D, which is 0.47 eV higher, is a pair of S atoms 2.05 Å apart, in place of one on a site of S.", "For the lowest interstitial, the limiting saddle, the other forms and 6 of the other saddles, DFT's energy is that of a structure which the potential relaxed and DFT didn't, since DFT's forces on it were already small. As the potential relaxes it, form A has equivalent places 0.6 Å apart, which the search counts as one. No saddle was sought for the step between them, so if the path needs that step, the barrier may be higher.", "The interstitial and the saddle were both started with a spin, and ended with none.", "On the potential's interstitial and saddle, r²SCAN+rVV10 found forces of 0.03 eV/Å (rms), for which the change from relaxing, under 0.02 eV, was only estimated.", "Of 40 candidate hops, the potential has a finished band for 21. The search dropped 9 of the 40 beforehand, for lying over about 5 eV halfway or for sliding to another resting place. With no correction for the cell's size, it has the limiting hop's top at 0.56 eV. The lowest hops that this calculation left to the potential are one from form A to form B, of 1.10 Å, with its top at 0.01 eV; one from form D to form D, in which the interstitial only turns in place, 2 atoms moving by 0.88 and 0.88 Å, at 0.72 eV; one from form A to form D, in which 2 atoms move together, by 2.74 and 1.28 Å, at 0.72 eV. Those with no finished band include one from form D to form D, in which 3 atoms move, by 2.06, 0.89 and 0.89 Å, whose roughly relaxed middle lies at 0.83 eV.", "Joining hops into one network in all three directions takes 0.88 eV, by a calculation that rests partly on structures which only the potential relaxed.", "In the supercell the potential has 0.56 eV for the saddle that limits its own easiest path, and on the same structures, with no atom moved, a second potential, PET-OMat, has 0.50 eV."]}, "run_times": {"this_property": ["The learned potential PET-MAD, relaxations and nudged elastic bands for an interstitial's hops, then single points of the smaller cell in PET-OMat (65 atoms, at least 21 paths, minima and saddles relaxed again with 257 atoms): 2.5 h on 16 vCPUs (AMD EPYC).", "The learned potential PET-MAD, finite-difference Hessian to precondition DFT's steps, 11 runs (65 atoms): 35 to 49 s each on 4 vCPUs, summing to 8.5 min.", "r²SCAN+rVV10 single point, 12 runs (65 atoms, 4 k-points, spin-polarised): 26 to 82 s each on 16 vCPUs, summing to 11 min.", "Together these used 44 vCPU-hours."]}}